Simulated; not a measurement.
{"formula": "Co2RhIr", "space_group": "I-4m2", "property": "plasma frequency and Fermi velocity", "method": {"name": "r²SCAN", "program": "The DFT code and BoltzTraP2 26.3.1", "known_error": "In our tests on 28 metals, its plasma frequencies missed the measured ones by 13% in the median and were mostly too high, most of all in the magnets Fe and FeSn, at 1.7 and 2.6 times the measured."}, "notes": ["BoltzTraP2 interpolated the bands from 905 irreducible k-points. The sums over the Fermi surface are at 300 K, without spin–orbit coupling. The plasma frequency is Drude's, unscreened. All electrons are taken to have one mean free path λ, which isn't calculated. Correlations that make electrons heavier are left out.", "These are the figures of the magnetic order that is given, and can change much with that order.", "The remaining notes are on the crystal's structure and ground state.", "r²SCAN puts the magnetic metals Cr, Fe and Co too low in energy beside many of their compounds, so one that has been made can seem unstable, most of all where that element is among its competing phases.", "r²SCAN can give a metal moments that are too large, or that the real one lacks, and can choose the wrong order."], "structure": {"cell": {"a": 3.693, "c": 7.384}, "sites": [["Co", "2a", 0, 0, 0], ["Co", "2c", 0, 0.5, 0.25], ["Rh", "2b", 0, 0, 0.5], ["Ir", "2d", 0, 0.5, 0.75]], "relaxed_in": "r²SCAN", "starting_structure": "a calculated one from the Alexandria database"}, "values": {"plasma_frequency_eV": 5.02, "rms_fermi_velocity_1e5_m_per_s": 3.29, "resistivity_times_mean_free_path_1e-16_ohm_m2": 7.53, "lowest_plasma_frequency_eV": 4.92, "highest_plasma_frequency_eV": 5.07, "resistivity_times_mean_free_path_along_best_axis_1e-16_ohm_m2": 7.52, "resistivity_times_mean_free_path_along_worst_axis_1e-16_ohm_m2": 7.54, "spin_polarisation_of_current_percent": -22}, "ground_state": {"method": "r²SCAN", "program": "dft", "energy_above_hull_meV_per_atom": 81, "magnetic_order": "ferromagnetic"}, "notes_on_the_results": {"notes": ["The plasma frequency is 5.07 eV in the ab plane and 4.92 along c, with a root mean square of 5.02.", "The resistivity times λ is 7.52 × 10⁻¹⁶ Ω m² in the ab plane and 7.54 along c, with a harmonic mean of 7.53.", "The mean plasma frequency is 3.13 eV for the majority spin and 3.92 eV for the minority spin, which add in squares. In these sums the two spins have 0.54 and 0.58 states per eV and atom, with root-mean-square velocities of 2.95 and 3.58 × 10⁵ m/s. With one relaxation time, the current's spin polarisation is 22%, in favour of the minority spin.", "The remaining notes are on the crystal's structure and ground state.", "Another structure of this formula, one built by analogy with a form of Mn₂RhIr, in space group Fm-3m, lies 26 meV per atom below the crystal."]}, "run_times": {"this_property": ["r²SCAN single point with band energies, 6 runs (4 atoms, 4,800 k-points, spin-polarised): from 13 s (bands at 453 k-points) to 31 s (bands at 320 k-points) on 16 vCPUs, summing to 2.2 min.", "BoltzTraP2, band interpolation and Boltzmann transport, 3 runs (4 atoms, 12 bands): from 16 s (330 irreducible k-points) to 21 s (905 irreducible k-points) on 4 vCPUs (AMD EPYC), summing to 54 s.", "Together these used 40 vCPU-minutes."]}}